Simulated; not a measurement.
{"formula": "C10H12O3", "space_group": "P2_1", "property": "spin–orbit splittings at the band edges", "method": {"name": "r²SCAN with spin–orbit coupling", "program": "dft", "known_error": "In our tests on 11 semiconductors with no atom heavier than tellurium, r²SCAN's split-off energies were typically 5% under the measured ones (in Carrier and Wei, arXiv:cond-mat/0403409), while its gaps are usually too narrow, and its spin splittings have had only one test against measurement (Sakano et al., arXiv:1205.3005)."}, "notes": ["The bands, and so the gap, were made self-consistent with spin–orbit coupling, with no atom moved.", "Coordinates of k are in the reciprocal axes of the conventional cell.", "The remaining notes are on the crystal's structure and ground state.", "In a crystal of molecules, the gap in r²SCAN+rVV10 was typically 35 to 45% narrower than by G₀W₀ in our tests."], "structure": {"cell": {"a": 7.939, "b": 5.218, "c": 10.746, "beta": 109.43}, "sites": [["C", "2a", 0.0134, 0, 0.2075], ["C", "2a", 0.1151, 0.1756, 0.1464], ["C", "2a", 0.1592, 0.6128, 0.7848], ["C", "2a", 0.1806, 0.5524, 0.5586], ["C", "2a", 0.2244, 0.4664, 0.6885], ["C", "2a", 0.2412, 0.4224, 0.4688], ["C", "2a", 0.2772, 0.0591, 0.1261], ["C", "2a", 0.3279, 0.2458, 0.7268], ["C", "2a", 0.3468, 0.2046, 0.5083], ["C", "2a", 0.3894, 0.1161, 0.6372], ["H", "2a", 0.0105, 0.3156, 0.8443], ["H", "2a", 0.103, 0.9576, 0.3076], ["H", "2a", 0.1002, 0.7242, 0.5285], ["H", "2a", 0.1332, 0.8117, 0.7503], ["H", "2a", 0.2081, 0.4936, 0.3686], ["H", "2a", 0.2301, 0.9156, 0.0471], ["H", "2a", 0.3238, 0.3675, 0.0333], ["H", "2a", 0.3645, 0.1783, 0.828], ["H", "2a", 0.354, 0.9531, 0.2147], ["H", "2a", 0.4039, 0.6613, 0.9093], ["H", "2a", 0.3986, 0.1049, 0.4402], ["H", "2a", 0.4717, 0.9471, 0.6696], ["O", "2a", 0.0741, 0.3979, 0.1176], ["O", "2a", 0.2866, 0.6115, 0.9147], ["O", "2a", 0.3917, 0.2418, 0.0994]], "relaxed_in": "r²SCAN+rVV10", "starting_structure": "a measured one from the Crystallography Open Database"}, "values": {"r²SCAN_gap_without_the_coupling_eV": 4.12, "r²SCAN_gap_with_the_coupling_eV": 4.12, "valence_top_at": "zone-boundary point k = (0.5, 0.5, −0.5)", "conduction_bottom_at": "near k = (0.33, 0, 0.33)", "valence_spin_splitting_meV": 0, "conduction_spin_splitting_meV": 0}, "ground_state": {"method": "r²SCAN+rVV10", "program": "dft", "energy_above_hull_meV_per_atom": 178, "magnetic_order": "none"}, "notes_on_the_results": {"notes": ["Without the coupling, neither edge is a threefold level that lies clear of the other bands, so no split-off energy is given.", "Spins at the valence edge: the band's two branches lie within 1 meV of each other. At the zone-boundary point k = (0.5, 0.5, −0.5) the level is fourfold, or nearly, so no one linear coefficient describes it.", "Spins at the conduction edge: the band's two branches lie within 1 meV of each other. The edge lies 0.200 Å⁻¹ from the zone-boundary point k = (0.5, 0, −0.5), where time reversal makes them meet, and 5.3 meV lower than the band there. That is more than the splitting, so the edge has been moved by something else, and no linear coefficient describes it.", "The remaining notes are on the crystal's structure and ground state.", "Its volume ends 8% smaller than in the measured structure from which it began. The calculation leaves out thermal and zero-point expansion."]}, "run_times": {"this_property": ["r²SCAN single point, 2 runs (50 atoms): 7 s (24 k-points) and 25 s (96 k-points) on 16 vCPUs (Intel Xeon).", "r²SCAN single point with band energies, 3 runs (50 atoms, 24 k-points): from 16 s (bands at 25 k-points) to 33 s (bands at 77 k-points) on 16 vCPUs (Intel Xeon), summing to 76 s.", "r²SCAN+SOC single point with band energies (50 atoms, 24 k-points, with a search for the band edges over many further k-points): 2.6 min on 16 vCPUs (Intel Xeon).", "Together these used 70 vCPU-minutes."]}}